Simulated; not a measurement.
{"formula": "AgPdZr2F11", "space_group": "C2/m", "property": "vacancy", "of": {"defect": "Ag vacancy", "charge": 0}, "method": {"name": "r²SCAN supercell, relaxed in a fixed cell", "program": "dft", "known_error": "In 25 pure metals the vacancy's energy was 0.3 eV from the measured one on average and up to 1.1 eV off, and five vacancies other than O's in compounds with a gap were 0.2 to 1.1 eV too low; no alloy or metallic compound was checked, and of magnetic compounds only two oxides, whose O vacancies were 0.3 and 0.9 eV too high."}, "notes": ["It is in an antiferromagnetic supercell of 90 atoms that repeats every 10.5 Å.", "In the compound the chemical potential of Ag is at most its element's, and wherever it is lower, the vacancy costs less by as much.", "Only the neutral defect was calculated, though in a crystal with a gap a charged one may cost less.", "The remaining notes are on the crystal's structure and ground state.", "r²SCAN can choose the wrong magnetic order, or give one to a crystal that really has none."], "caution": "Some of these results are doubtful; see the notes after them.", "structure": {"cell": {"a": 9.461, "b": 6.992, "c": 7.842, "beta": 116.26}, "sites": [["Ag", "2a", 0, 0, 0], ["Pd", "2c", 0, 0, 0.5], ["Zr", "4i", 0.4931, 0, 0.7638], ["F", "2d", 0, 0.5, 0.5], ["F", "4g", 0, 0.3361, 0], ["F", "4i", 0.2555, 0, 0.6539], ["F", "4i", 0.2767, 0, 0.1078], ["F", "8j", 0.0171, 0.2151, 0.3081]], "relaxed_in": "r²SCAN", "starting_structure": "a measured one from the Crystallography Open Database"}, "values": {"formation_energy_with_its_atom_put_in_its_element_eV": 0.87, "the_same_with_no_atom_moved_eV": 1.19, "element_as": "fcc Ag (space group Fm-3m)", "change_of_net_moment_muB": null}, "ground_state": {"method": "r²SCAN", "program": "dft", "energy_above_hull_meV_per_atom": 22, "magnetic_order": "antiferromagnetic"}, "notes_on_the_results": {"notes": ["In the unrelaxed cell, electrons or holes crowd the bands, for which our own rough estimate has taken 0.72 eV off. Without such corrections, relaxing gains 0.51 eV.", "Relaxing moves the nearest atoms: 8 F by 0.04 Å outwards on average.", "It has a net moment of 0.22 μB. This cell's electrons don't divide between the spins in whole numbers, as a lone defect's would, so its moment is unsure. The crystal's gap in r²SCAN is 1.39 eV, and the vacancy leaves 1.0 holes in the valence band or near it. Electrons or holes crowd the band of so small a cell, and an estimate of that, 0.54 eV, has been taken off the energy. Even so, the vacancy's energy can lie 0.5 eV from a lone one's.", "Many real oxides, nitrides and halides trap a hole on one or two anions beside a cation's vacancy, and a functional without exact exchange tends to spread it. So such a vacancy's empty levels may lie much deeper in the gap, and nothing here shows that it is a shallow acceptor.", "A learned potential (PET-OMat) gave DFT its first guess, and found no other low minimum by pushing the atoms around this vacancy.", "The remaining notes are on the crystal's structure and ground state.", "Without a U, the gap in r²SCAN of a compound with moments on an open d shell can be several times too narrow."]}, "run_times": {"this_property": ["The learned potential PET-OMat, relaxations of a supercell with a vacancy (89 atoms, 1 defect position): 2.0 min on 16 vCPUs (AMD EPYC).", "r²SCAN relaxation in a fixed cell, 2 runs (8 k-points, spin-polarised, 6 steps): 3.0 min (89 atoms) and 3.1 min (90 atoms) on 16 vCPUs (Intel Xeon).", "r²SCAN single point, 6 runs (spin-polarised): from 9 s (30 atoms, 36 k-points) to 3.8 min (89 atoms, 12 k-points) on 16 vCPUs, summing to 8.0 min.", "Together these used 4.3 vCPU-hours.", "Its runs, timed or not, include those on the perfect crystal, but not any shared ones behind its element's energy."]}}